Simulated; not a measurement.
{"formula": "V2Pd3", "space_group": "Cmcm", "property": "magnetic ground state among collinear orders", "method": {"name": "r²SCAN", "program": "dft", "known_error": "On metals of V to Ni other than oxides and halides in our tests, it told rightly whether a magnet has a net moment or is an antiferromagnet in 82 of 96, made strong magnets' net moments 14% too large on average, and gave moments to 13 of 22 that have no magnetic order. Its competing phases and elements may have used any of our builds. Put on one zero, their energies agreed within 0.13 meV per atom in nine of ten, but about one magnetic run in fifty ended in another state."}, "notes": ["The moments are spins alone, and a site's is that within a sphere whose radius is about 0.4 of its atom's shortest bond.", "A label such as Pd1 counts that element's sites, in the structure's order.", "Plain r²SCAN's moments in the antiferromagnetic metals that we tested were about right where the measured ones are large, but 1 to 2 μB too high where those are about 2 μB or less. Plain r²SCAN also gives moments, small or large, to many metals that have no magnetic order.", "r²SCAN's large moments on V made several metals' volumes over 5% too large in our tests."], "caution": "Some of these results are doubtful; see the notes after them.", "structure": {"cell": {"a": 13.839, "b": 4.7, "c": 4.45}, "sites": [["V", "8g", 0.1014, 0.1839, 0.25], ["Pd", "4c", 0, 0.6768, 0.25], ["Pd", "8g", 0.1965, 0.6795, 0.25]], "relaxed_in": "r²SCAN", "starting_structure": "a calculated one from the Alexandria database"}, "values": {"magnetic_order": "antiferromagnetic", "kind_of_order_is_decided_in_this_method": true, "net_moment_μB_per_formula_unit": 0.0, "site_moments_μB": {"V": [1.58, -1.58, 1.54, -1.54], "Pd1": [0.07, -0.07], "Pd2": [0.05, -0.05, 0.01, -0.01]}, "list_of_orders": [{"order": "the ground state's order (spins opposed in none of the V–V pairs at 2.79 Å, all at 3.75 Å, 3/4 at 4.72 Å and half at 4.75 Å)", "energy_meV_per_magnetic_atom": -45}, {"order": "spins opposed in 1/3 of the V–V pairs at 2.79 Å, all at 3.75 Å, 3/4 at 4.72 Å and half at 4.75 Å", "energy_meV_per_magnetic_atom": -39}, {"order": "spins opposed in 1/3 of the V–V pairs at 2.79 Å, half at 3.75 Å, 1/4 at 4.72 Å and all at 4.75 Å", "energy_meV_per_magnetic_atom": -31}, {"order": "spins opposed in 1/3 of the V–V pairs at 2.79 Å, half at 3.75 Å, 1/4 at 4.72 Å and none at 4.75 Å", "energy_meV_per_magnetic_atom": -30}, {"order": "parallel spins", "energy_meV_per_magnetic_atom": 0}, {"order": "spins opposed in all of the V–V pairs at 2.79 Å, all at 3.75 Å, half at 4.72 Å and none at 4.75 Å", "energy_meV_per_magnetic_atom": 19.8}]}, "ground_state": {"method": "r²SCAN", "program": "dft", "energy_above_hull_meV_per_atom": 33}, "notes_on_the_results": {"notes": ["By their coarse meshes of k-points, the list's energies can be several meV off.", "Spins are parallel out to 2.81 Å, and opposed in all of the V–V pairs at 3.71 Å and in none at 3.98 Å.", "This is the lowest state found from 18 collinear starts. The list's distances and energies, per V, are from rougher runs with fewer k-points, on the structure relaxed from parallel spins. With the two compared states relaxed and with the full k-points, this state lies 49 meV per V below parallel spins. The list leaves out further states, from −24 up."]}}